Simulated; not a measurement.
{"film": "amorphous In–Ga–Zn oxide (In:Ga:Zn = 3:1:1)", "defect": "one added H", "method": "Plane-wave PAW DFT in VASP 6.6.1, with the potentials In_d, Ga_d_GW, Zn, O and H, at 450 eV, in a periodic amorphous cell of about 72 metal atoms, made self-consistent at the one k-point (¼, ¼, ¼). Each run begins with a rough one in PBEsol, which in a charged cell gives a BRMIX warning, as it starts from neutral atoms. Every run is a single point at a structure that r²SCAN relaxed in our DFT code, in a cell that a learned potential had quenched. A defect's structure is a minimum from a search about one site. It needn't be the lowest there, nor its charge the stable one. The cell has one defect for about 100 O, and a uniform background cancels any charge. Its O are matched to the perfect film's by the least movement, which also names any vacant site, and a distance from the defect is from the nearest of that site and its H. r²SCAN and LAK are meta-GGAs, and HSE06 is a screened hybrid. A quadrupole coupling, as NMR sees it, is C_Q = eQV_zz/h, where V_zz is the largest principal value in size of the electric field gradient at the nucleus, with the atoms at rest and no spin. η is that tensor's asymmetry, from 0 to 1, and near 1 the sign of C_Q means little. Q is 2.85783 for ²H, −25.58 for ¹⁷O, 772 for ¹¹⁵In, 107 for ⁷¹Ga and 122 for ⁶⁷Zn, in mb (Pyykkö, Mol. Phys. 116, 1328, 2018), the last good to 8%. The cores are frozen, so their polarisation is left out. The atoms described are any H, any hydroxyl's O, the nearest metal to any H on metal and, where electrons are trapped, the nearby metal or pair of metals whose spheres gain most s electrons in r²SCAN. Beside an H, those must also match the metals that hold the electrons in our DFT code. If that leaves no O or no metal, the most changed one is added, which is that within 4 Å whose 1s level the defect moves most, up or down. In, Ga and Zn count as bonded to O within 2.65, 2.35 and 2.5 Å, and to H within 2.45, 2.2 and 2.25, and H to O within 1.3.", "film's_making": "The film is modelled by 8 cubic, periodic and stoichiometric cells of 168 atoms, with no surface and no hydrogen of their own. A learned potential cooled each from a melt, at 10 K/ps from 1,900 to 700 K, at no pressure. r²SCAN relaxed the cells to zero pressure, though a cube keeps a shear stress of about 1 GPa, and aged them: it put a vacancy (neutral, and +2) or a proton at each O, or a hydride beside each metal atom, relaxed, undid that and relaxed again, and kept any form that was over 0.04 eV lower with no O–O or metal–metal bond. A wider search can still find lower ones. A sputtered or ALD film isn't made so, and its structure may differ.", "known_errors": "Against PySCF's r²SCAN with all electrons in 11 small molecules, the gradients at In, Ga and Zn were on average 10 to 12% too small with the usual potentials, and 2 to 4% with semicore ones, which free the next s and p shells. With either they were about 4% too small at O, and 3% too large at H. In four cells of amorphous InGaZnO₄, semicore potentials raised In's by 10%, Ga's by 9% and Zn's by 4%. No value here is corrected for that. In five defects' cells with the usual potentials, a cutoff of 600 eV or four k-points moved an element's in r²SCAN by under 1% on average. No larger cell was tried, and no second code has repeated a film.", "lab_check": "Against seven measured couplings of Zn, Ga and O in crystalline oxides and hydroxides, r²SCAN's median miss was 20%, which misses our bar of 15%, LAK's 20% and HSE06's 18%. r²SCAN's were 20 to 26% too small at three Ga, 43% at the one Zn, and up to 17% too large at three O. With semicore potentials, which we tried afterwards, its median miss was 18%. We found none at In or H, or in a film.", "series": "Quadrupole couplings: added H atoms in amorphous In–Ga–Zn oxide (In:Ga:Zn = 3:1:1)", "cell": {"name": "cell 7, site 113", "atoms_with_no_defect": "In42 Ga14 Zn14 O98", "side_Å": 12.91, "film's_density_g/cm³": 6.27}, "charge": "−1", "hydrogen_is": "H on metal", "atoms_within_4_Å_of_the_defect_or_described_below,_by_their_numbers_in_this_cell,_xyz_in_Å": "H 168: 0.00 0.00 0.00; In 14: -1.70 0.23 0.73; In 28: 0.44 1.22 -1.43; O 155: -1.13 2.23 -0.20; O 121: 1.83 -0.38 -1.70; O 102: -1.30 -2.06 0.74; O 122: 1.87 -2.16 0.83; O 72: -1.17 0.51 -2.78; O 109: 0.93 1.82 2.37; O 166: -2.92 -0.80 -0.97; O 107: 1.59 2.76 -0.18; Ga 52: 2.45 -1.87 -0.88; O 101: -1.67 0.11 2.75; Ga 55: -1.96 -2.46 -0.89; Ga 54: 0.24 -3.07 1.16; O 88: -0.82 -2.54 -2.33; In 1: 0.07 3.35 1.25; In 36: 2.76 1.74 1.49; Zn 59: -2.96 0.75 -2.28; Zn 62: -0.19 0.99 3.69; O 124: 1.20 1.65 -3.42", "about_this_form": ["This form came from a search for H on metal, which usually isn't the lowest at this charge: in r²SCAN a hydroxyl beside a metal–metal bond is often lower."], "nuclei": [{"nucleus": "²H of atom 168", "is": "an H on metal", "neighbours_(and_how_many_O_each_metal_has)": "In at 1.86 Å (5 O), In at 1.93 Å (5 O); nearest O at 2.51 and 2.52 Å", "C_Q_MHz": {"r²SCAN": 0.046, "LAK": 0.048, "HSE06": 0.047}, "η": {"r²SCAN": 0.58, "LAK": 0.57, "HSE06": 0.57}}, {"nucleus": "¹⁷O of atom 155", "is": "the most changed O within 4 Å", "neighbours_(and_how_many_O_each_metal_has)": "In at 2.20 Å (6 O), In at 2.22 Å (6 O), In at 2.23 Å (5 O), In at 2.28 Å (5 O)", "from_the_defect_Å": 2.51, "in_the_perfect_film": "In at 2.11 Å (5 O), In at 2.12 Å (5 O), In at 2.27 Å (6 O), In at 2.61 Å (6 O)", "moved_from_there_Å": 0.34, "in_the_perfect_film_in_r²SCAN": {"C_Q_MHz": 3.98, "η": 0.29}, "C_Q_MHz": {"r²SCAN": 2.08, "LAK": 2.05, "HSE06": 2.09}, "η": {"r²SCAN": 0.61, "LAK": 0.59, "HSE06": 0.59}}, {"nucleus": "¹¹⁵In of atom 14", "is": "the nearest metal to an H on metal", "neighbours": "O at 2.03, 2.24, 2.28, 2.33 and 2.33 Å; H at 1.86 Å; nearest metal Ga at 3.15 Å", "from_the_defect_Å": 1.86, "in_the_perfect_film": "O at 2.01, 2.11, 2.17, 2.19 and 2.27 Å; nearest metal Ga at 3.13 Å", "moved_from_there_Å": 0.13, "in_the_perfect_film_in_r²SCAN": {"C_Q_MHz": -230, "η": 0.81}, "C_Q_MHz": {"r²SCAN": -242, "LAK": -241, "HSE06": -260}, "η": {"r²SCAN": 0.8, "LAK": 0.81, "HSE06": 0.77}}], "other_atoms_within_4_Å": {"columns": "the atom (and its neighbours), its distance from the defect in Å, C_Q in MHz in the perfect film in r²SCAN, the same here in r²SCAN, LAK and HSE06, and η here in r²SCAN", "rows": ["In 28 (5 O and 1 H, was 5 O) 1.93 -252 -158 -157 -169 0.63", "O 121 (InGaZn) 2.53 5.17 4.58 4.21 4.82 0.85", "O 102 (InGa2) 2.55 4.81 3.81 3.56 4.01 0.43", "O 122 (InGa2) 2.97 3.94 4.39 4.10 4.54 0.75", "O 72 (In2Zn2) 3.06 2.89 2.90 2.80 2.99 0.90", "O 109 (In2Zn) 3.13 4.69 4.96 4.49 5.24 0.76", "O 166 (In2GaZn) 3.18 2.00 2.61 2.45 2.74 0.60", "O 107 (In4) 3.19 3.11 3.35 3.22 3.43 0.70", "Ga 52 (4 O) 3.20 -16.0 -18.8 -18.8 -19.5 0.71", "O 101 (InZn2) 3.22 5.49 5.01 4.62 5.23 0.22", "Ga 55 (4 O) 3.27 26.8 22.3 22.3 -23.0 1.00", "Ga 54 (5 O) 3.29 -15.0 -20.0 -20.1 -20.7 0.44", "O 88 (In2Ga) 3.54 5.47 5.19 4.75 5.48 0.14", "In 1 (6 O) 3.58 286 221 218 231 0.64", "In 36 (5 O) 3.59 274 -267 263 -285 0.99", "Zn 59 (4 O) 3.81 32.1 33.7 34.3 34.1 0.60", "Zn 62 (4 O) 3.83 13.4 14.2 14.4 14.5 0.52", "O 124 (In2Zn2) 3.98 2.47 2.74 2.61 2.85 0.87"]}, "run_times": ["r²SCAN ground state, with core levels and field gradients, in VASP, 2 runs (168 to 169 atoms): 625 to 904 s each on 16 vCPUs (Intel Xeon).", "LAK ground state, with core levels and field gradients, in VASP (169 atoms): 616 s on 16 vCPUs (Intel Xeon).", "HSE06 ground state, with core levels and field gradients, in VASP (169 atoms): 2,937 s on 16 vCPUs (AMD EPYC)."]}